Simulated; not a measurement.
{"formula": "HgZnO2", "space_group": "R-3m", "property": "shifts of the vibrations at Γ with pressure", "method": {"name": "harmonic modes at Γ, from force constants by perturbation theory in r²SCAN, in cells with 2% less and more volume, with the shape and atoms relaxed", "program": "The DFT code, with our own scripts for the modes and their slopes", "known_error": "In our tests on 14 insulators without moments, half of 62 measured slopes, all under 10 cm⁻¹ per GPa, were met within 0.4, and nine in ten within 1.1."}, "notes": ["A Grüneisen parameter is −d ln ν/d ln V, and a slope is that times the frequency over the bulk modulus, both at zero pressure and 0 K.", "In our tests, two codes' Grüneisen parameters differed by up to 0.15 for lines above 170 cm⁻¹, and mostly by up to 0.4 for those from 90 to 150, and none under 90 was compared. For a line near 90 cm⁻¹ that pressure softens fast, they were −5.9 and −4.4.", "Polar modes are taken at their transverse frequencies.", "Wavevectors q are in the reciprocal axes of the conventional cell.", "The values leave out spin–orbit coupling.", "The remaining notes are on the crystal's structure and ground state.", "The gap of an oxide of Zn, Cd, In or tetravalent Sn in r²SCAN is often half the real one."], "caution": "Some of these results are doubtful; see the notes after them.", "structure": {"cell": {"a": 3.207, "c": 18.123}, "sites": [["Hg", "3a", 0, 0, 0], ["Zn", "3b", 0, 0, 0.5], ["O", "6c", 0, 0, 0.1095]], "relaxed_in": "r²SCAN", "starting_structure": "a calculated one from the Alexandria database"}, "values": {"highest_mode_slope_cm-1_per_GPa": 5.0, "highest_mode_gruneisen_parameter": 0.81, "least_gruneisen_parameter_of_modes_from_50_cm-1": 0.7, "modes": [{"frequency_cm-1": 95, "symmetry": "Eu", "allowed_in": "infrared", "gruneisen_parameter": 0.7, "slope_cm-1_per_GPa": 0.6, "kinetic_energy_and_motion": "Zn 62%, Hg 31%"}, {"frequency_cm-1": 213, "symmetry": "Eg", "allowed_in": "Raman", "gruneisen_parameter": 1.93, "slope_cm-1_per_GPa": 3.8, "kinetic_energy_and_motion": "O 100%; stretches Zn–O"}, {"frequency_cm-1": 225, "symmetry": "A2u", "allowed_in": "infrared", "gruneisen_parameter": 1.27, "slope_cm-1_per_GPa": 2.7, "kinetic_energy_and_motion": "Zn 78%, Hg 20%"}, {"frequency_cm-1": 285, "symmetry": "Eu", "allowed_in": "infrared", "gruneisen_parameter": 1.66, "slope_cm-1_per_GPa": 4.5, "kinetic_energy_and_motion": "O 82%, Zn 16%; stretches Zn–O"}, {"frequency_cm-1": 582, "symmetry": "A2u", "allowed_in": "infrared", "gruneisen_parameter": 0.9, "slope_cm-1_per_GPa": 4.9, "kinetic_energy_and_motion": "O 87%; stretches Hg–O"}, {"frequency_cm-1": 658, "symmetry": "A1g", "allowed_in": "Raman", "gruneisen_parameter": 0.81, "slope_cm-1_per_GPa": 5.0, "kinetic_energy_and_motion": "O 100%; stretches Hg–O and Zn–O"}], "bulk_modulus_GPa": 107, "percent_change_of_axes_for_1_percent_of_volume": {"a": 0.46, "c": 0.07}}, "ground_state": {"method": "r²SCAN", "program": "dft", "energy_above_hull_meV_per_atom": 58, "magnetic_order": "none"}, "notes_on_the_results": {"notes": ["Its harmonic spectrum, by frozen waves, leaves it unsettled whether any mode is imaginary. The lowest came out at 4i cm⁻¹ at q = (0, 0, 3/2)."]}, "run_times": {"this_property": ["r²SCAN relaxation in a fixed cell, 5 runs (4 atoms, 722 k-points): from 5 s (1 step) to 8 s (3 steps) on 4 vCPUs (AMD EPYC), summing to 33 s.", "r²SCAN DFPT Γ-point phonons with their ground state, 3 runs (4 atoms, 400 k-points): 16 to 19 s each on 4 vCPUs (AMD EPYC), summing to 53 s.", "Together these used 5.7 vCPU-minutes."]}}